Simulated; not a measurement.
{"fragment": "SiH2Cl", "formula": "SiH2Cl", "covered_by": "CH2CHCH2*, 3 in the cell, or 2.9 a nm²", "face": "δ-Ni₂Si(100)", "about": "Part of a network of reactions for the thermal atomic layer deposition of Ni2Si on itself. The slab was cut from the crystal at rev-vdW-DF2's lattice (a = 5.016, b = 3.715, c = 7.040 Å), and is 6.9 Å thick, with its lowest 44% of atoms held and Ni outermost. In rev-vdW-DF2 it had the lowest surface energy, by only 1 to 3%, of 57 endings of 9 low-index faces that aren't polar, each in its smallest cell, at chemical potentials midway between those of the film's equilibria with its two neighbouring solids. In rev-vdW-DF2's tests of this slab with Cl, CO and an adatom, a finer k-mesh than the energies' moved an energy of adsorption by up to 0.007 eV (0.5%), a wider cell (where the site was the same) by 0.009 eV (0.7%), and more held layers by 0.07 eV (5.0%), where the percentages are of those energies' mean size. The film is taken to be this form of the crystal, though it may grow in another, or be amorphous.", "method": "Plane-wave PAW DFT in our DFT code. rev-vdW-DF2 made the structures and vibrations, from starts that learned potentials proposed, and r²SCAN+rVV10, optB88-vdW and RPBE are single points on those structures. optB88-vdW is close kin to rev-vdW-DF2, so their agreement shows little. RPBE has no dispersion, so it binds large fragments too weakly, to the slab and to each other. A star marks what is adsorbed. Energies are electronic, with no zero-point energy unless they say so. PET-MAD ran with D3 dispersion. The slab is Ni48Si24, with its lowest 32 atoms held, in a cell of 1.05 nm² by 22.5 Å, with a dipole correction. Its k-mesh is 2×2 shifted for structures and 3×3 for energies, which are extrapolated from a Gaussian smearing of 0.2 eV. Each energy had a search for lower electronic states. rev-vdW-DF2's also tested for a magnet, and the other methods have spin only where it found one. In a bond or a structure the slab's atoms are marked (s) and the layer's (l), and z is from the slab's highest atom under the layer alone. Atoms count as bonded within 1.22 times the sum of their covalent radii plus 0.1 Å, and hollows of different stacking aren't told apart. Wavenumbers are with the slab held still, so by the reduced mass the stretch of a bond to one of its atoms is too low, by up to about half where that atom is much the lighter. The layer is held still too, so the stretch of a heavy atom's bond to one of its light atoms can be several times too low. The layer's copies are spectators, and whatever the equation names is added to them. Every structure has that same count, which stay whole on the slab but are arranged anew, and its energy is taken against the layer alone, as its own search arranged it, which needn't be the lowest way. What is added can squeeze the spectators into the rest of a small cell, which can cost more than on a wide face at this coverage. Only a metal atom that is added, bare or in a complex, may bond to spectators, and not if one of its ligands is their like. Any other bond to one counts as another species, and so as another step. Whether such a layer would form, or last at a process's temperature, isn't tested here.", "the_layer_alone_in_rev-vdW-DF2": {"copies_by_their_bonds": {"C to 1 Ni (×3)": 3}}, "known_errors": ["Against 9 binding energies of H, O and small molecules on Ru, Rh and Ir, derived from measurements, the mean absolute error was 0.33 eV (29% of the mean size) in rev-vdW-DF2, 0.49 (43%) in r²SCAN+rVV10, 0.33 (29%) in optB88-vdW and 0.29 (25%) in RPBE. In rev-vdW-DF2, all of them were too strong. RPBE's error is mostly that of NH₃ and two alkanes, which it binds too weakly or not at all. In rev-vdW-DF2, 7 differences between them of over 0.2 eV (0.61 on average) were 25% off, and 100% had the right sign. So rev-vdW-DF2 missed our pass mark (0.2 eV and 25%, with differences under 50% off and 85% right in sign). Trends between faces are barely tested. No measured case had a halogen, a precursor or a large ligand, or was on Mo or a compound.", "That check is of clean faces. Among spectators only two values were checked, water's binding among O on Ru and CO's barrier to burning among O on Rh (with 0.44 of a layer, against the measured 0.5), and the mean absolute error was 0.18 eV (20% of the mean size) in rev-vdW-DF2, 0.33 (37%) in r²SCAN+rVV10, 0.18 (21%) in optB88-vdW and 0.27 (30%) in RPBE. These are too few for a pass.", "A lower arrangement may exist. A fragment that is no step's reactant has seldom had such a start.", "Of 161 random states and tops on covered faces, a search twice as long from another seed found one lower by over 0.1 eV for 29 (18%), by 1.12 eV at most, and only a higher one for 25. It found one for 1 of the 2 that had none.", "In 14 random cases with no spin in the narrower cells, VASP's r²SCAN+rVV10 gave the saddles' heights over their two ends within 0.008 eV of this program's on average (1.0% of their mean size), and 0.04 eV at worst."], "search": "The learned potential PET-MAD relaxed 64 starts, and then 32 changes to the lowest. Some were set aside, as it bonded to a spectator (6 starts); it broke up (1 start). Another learned potential relaxed the lowest again. DFT relaxed 5 of the proposed structures.", "reaction": "SiH4(g) + HCl(g) → SiH2Cl* + 1.5 H2(g)", "its_energy_eV": {"covered": {"rev-vdW-DF2": -2.02, "r²SCAN+rVV10": -2.27, "optB88-vdW": -1.99, "RPBE": -1.0, "range": "1.27 eV, 70% of their mean size (0.28 eV without RPBE)", "signs": "agree"}, "clean": {"rev-vdW-DF2": -2.7, "r²SCAN+rVV10": -3.06, "optB88-vdW": -2.51, "RPBE": -1.93}}, "rise_from_the_clean_face_eV": {"rev-vdW-DF2": 0.68, "r²SCAN+rVV10": 0.79, "optB88-vdW": 0.52, "RPBE": 0.93, "range": "0.41 eV, 56% of their mean size (0.27 eV without RPBE)", "signs": "agree"}, "in_rev-vdW-DF2": {"bonded": "Si to 2 Ni; H to 1 Ni", "bonded_on_the_clean_face": "Si to 3 Ni and 1 Si; H to 1 Ni (×2)", "bonds_to_the_slab_Å": {"Si1–Ni(s)": [2.21, 2.31], "H2–Ni(s)": [1.63]}, "own_bonds_Å": {"Si1–H2": 1.68, "Si1–H3": 1.49, "Si1–Cl4": 2.12}, "bader_charge_e": -0.01, "bader_charges_e": {"Si1": 1.9, "H2": -0.52, "H3": -0.64, "Cl4": -0.75}, "work_function_eV": {"the_layer_alone": 4.24, "with_it": 4.51}, "wavenumbers_cm-1": "74 87 129 204 298 473 517 669 806 1133 1473 2140", "to_the_nearest_spectators_Å": ["Cl4–H(l) 2.54", "Si1–H(l) 2.89", "Cl4–H(l) 3.25"], "structure_Å": "Si1 0.00 0.00 1.41; H2 -1.01 -1.33 1.61; H3 -0.75 1.06 2.16; Cl4 1.52 -0.41 2.82; Ni(s) 0.64 0.33 -0.68; Ni(s) -1.06 -1.48 -0.01; H(l) 1.87 -2.88 2.34; H(l) -2.80 -0.05 2.12; H(l) 3.19 2.34 2.35"}, "run_times": ["a search for a fragment's layers with the learned potential PET-MAD (152 atoms): 7,235 s on 16 vCPUs (AMD EPYC).", "anneals by molecular dynamics, and relaxations with a learned potential, and not DFT (96 atoms): 108 s on one shared H100.", "relaxations with a learned potential, and not DFT, 2 runs (96 to 100 atoms): 2 s each on one shared H100.", "rev-vdW-DF2 relaxation of a slab in our DFT code, 10 runs (96 to 100 atoms): 75 to 288 s each on 16 vCPUs (AMD EPYC, Intel Xeon).", "rev-vdW-DF2 single point on a slab in our DFT code, with a search for lower electronic states, 4 runs (96 to 100 atoms): 37 to 569 s each on 16 vCPUs (AMD EPYC, Intel Xeon).", "a search for a fragment's poses with the learned potential PET-MAD (76 atoms): 160 s on 16 vCPUs (AMD EPYC).", "a search for a fragment's poses among spectators with the learned potential PET-MAD (100 atoms): 417 s on 16 vCPUs (Intel Xeon).", "r²SCAN+rVV10 single point on a slab in our DFT code, with a search for lower electronic states, 2 runs (96 to 100 atoms): 144 to 152 s each on 16 vCPUs (AMD EPYC).", "optB88-vdW single point on a slab in our DFT code, with a search for lower electronic states, 2 runs (96 to 100 atoms): 42 to 81 s each on 16 vCPUs (AMD EPYC).", "RPBE single point on a slab in our DFT code, with a search for lower electronic states, 2 runs (96 to 100 atoms): 49 to 60 s each on 16 vCPUs (AMD EPYC).", "rev-vdW-DF2 force constants of an adsorbate by finite differences in our DFT code (100 atoms): 261 s on 16 vCPUs (AMD EPYC)."]}